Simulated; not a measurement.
{"formula": "NbNiCuAl", "space_group": "F-43m", "property": "orbital make-up of the electronic states", "method": {"name": "r²SCAN, with Löwdin's projections of the states", "program": "our DFT code", "known_error": "In our tests on 61 crystals, our DFT code and VASP agreed within 0.05 eV on a centre and 1 point on a share nine times in ten, but another choice of orbitals often changes a share by 10 to 60% of itself, and typically moves a centre by 0.1 eV, or by 0.3 for an early metal's d and 0.7 for a metal's p."}, "notes": ["Our DFT code projects the states on free atoms' orbitals, made orthogonal by Löwdin's method, and our own script averages over energy, so counts and shares are approximate.", "A shell's centre is the mean energy of the middle 80% of its filled states, over all its element's atoms, and its marks are the means around their 10% and 90% points. Its count includes its share of the bonds, so a formally empty shell has one too.", "Energies are from the Fermi level, and states are counted down to −12 eV, or −17 for Nb 4d and Al 3p. A shell may have gaps between its marks, so its centre is a mean and needn't be a level. Weight in a distant band can pull a mark far out, and the centre too.", "Densities of states are of both spins, and are converged to about 5%, except beside narrow peaks and in dips. Those at the Fermi level are averaged over about 0.1 eV, so beside a steep edge they take in its tail.", "The rest of the states lies in shells that aren't named, such as most elements' outer s, or in no orbital, as between the atoms. Most metals' empty p shells aren't projected on, so their neighbours' counts and shares take in part of that weight."], "structure": {"cell": {"a": 6.004}, "sites": [["Nb", "4a", 0, 0, 0], ["Ni", "4c", 0.25, 0.25, 0.25], ["Cu", "4d", 0.75, 0.75, 0.75], ["Al", "4b", 0.5, 0.5, 0.5]], "relaxed_in": "r²SCAN", "starting_structure": "a calculated one from the Open Quantum Materials Database"}, "values": {"filled_shells": {"Nb 4d": {"electrons_per_atom": 4.5, "centre_eV": -3.24, "lower_mark_eV": -6.0, "upper_mark_eV": -0.8}, "Ni 3d": {"electrons_per_atom": 8.8, "centre_eV": -2.59, "lower_mark_eV": -4.0, "upper_mark_eV": -1.3}, "Cu 3d": {"electrons_per_atom": 9.6, "centre_eV": -4.12, "lower_mark_eV": -5.1, "upper_mark_eV": -2.5}, "Al 3p": {"electrons_per_atom": 2.6, "centre_eV": -3.88, "lower_mark_eV": -6.6, "upper_mark_eV": -1.2}}, "states_at_the_fermi_level_per_eV_per_atom": 0.54, "mean_states_per_eV_per_atom_in_ranges_from_the_fermi_level": {"−1.5 to 0 eV": 0.54, "−0.3 to 0 eV": 0.39, "0 to 0.3 eV": 0.61, "0 to 1.5 eV": 0.78}, "shares_at_the_fermi_level_percent": {"Nb 4d": 50, "Ni 3d": 29, "Al 3p": 10, "Cu 3d": 3, "the rest": 8}, "states_at_the_fermi_level_per_eV_per_atom_of_its_element": {"Nb 4d": 1.09, "Ni 3d": 0.62, "Cu 3d": 0.075, "Al 3p": 0.21}}, "ground_state": {"method": "r²SCAN", "program": "our DFT code", "energy_above_hull_meV_per_atom": 76, "magnetic_order": "none"}, "notes_on_the_results": {"notes": ["Within 1.5 eV of the Fermi level the density of states, per eV and atom and averaged over about 0.1 eV, is highest (1.37) at +0.60 eV. It stays above half of that from +0.38 to +1.18 eV. Within 1.5 eV of the Fermi level it is lowest (0.20) at −0.65 eV."]}, "run_times": {"this_property": ["Our DFT code, r²SCAN single point with density of states (4 atoms, 10×10×10 k-mesh, 19×19×19 k-mesh for the density of states): 28 s on 4 vCPUs (Intel Xeon)."]}}